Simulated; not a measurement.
{"formula": "SrFeO2", "space_group": "P4/mmm", "property": "magnetic ordering temperature, exchange couplings and magnons", "method": {"name": "r²SCAN linear response, with a classical Monte Carlo", "program": "The DFT code and UppASD 6.0.2", "known_error": "On insulators it came within a fifth of the measured ordering temperature for 10 of 16 in our first test, but within a quarter for only 3 of 11 in a second, where it gave 0.5 to 5 times the measured one."}, "notes": ["The spins are turned slightly, with all the electrons free to relax, and the energy is mapped on E = −Σ J e·e over pairs of unit vectors, so a positive J favours parallel spins.", "The magnons are from linear spin-wave theory without anisotropy.", "The response is on a k-mesh of 256 points, with 92 empty bands and a smearing of 0.05 eV.", "The response leaves out the U with which the crystal was relaxed.", "The Curie–Weiss temperature is much rougher than an ordering temperature, and can have the wrong sign where couplings compete.", "A coupling's neighbours are the number of such pairs that an atom of its first site has, on average.", "With the same couplings, quantum spins S would have mean-field and Curie–Weiss temperatures (S + 1)/S times as large as these classical ones.", "For Cr, Mn, Fe and Ni, r²SCAN's couplings are about 1.1 to 1.7 times too strong (judging by Alaei et al., arXiv:2504.15764). Classical spins order too low, which partly hides that in the temperature.", "The remaining notes are on the crystal's structure and ground state.", "In our tests on oxides, the gap in r²SCAN with a U missed measured ones by 0.5 eV on average, and was about as often too wide as too narrow.", "r²SCAN+U can choose the wrong magnetic order, or give one to a crystal that really has none."], "caution": "The crystal's structure or ground state is in some doubt; see the notes after the results.", "structure": {"cell": {"a": 4.006, "c": 3.456}, "sites": [["Sr", "1a", 0, 0, 0], ["Fe", "1d", 0.5, 0.5, 0.5], ["O", "2e", 0, 0.5, 0.5]], "relaxed_in": "r²SCAN+U (U = 2.5 eV on Fe)", "starting_structure": "a measured one from the Crystallography Open Database"}, "values": {"neel_temperature_K": 430, "mean_field_temperature_K": 614, "curie_weiss_temperature_K": -498, "model_keeps_the_order": true, "magnon_bandwidth_meV": 85, "fastest_magnon_speed_km_per_s": 33, "slowest_magnon_speed_km_per_s": 15, "mean_spins_with_what_they_induce_μB": {"Fe": 3.85}, "chief_couplings": [{"pair": "Fe–Fe", "distance_Å": 3.46, "neighbours": 2, "spins": "opposed", "J_meV": -8.8}, {"pair": "Fe–Fe", "distance_Å": 4.01, "neighbours": 4, "spins": "opposed", "J_meV": -31.8}, {"pair": "Fe–Fe", "distance_Å": 5.29, "neighbours": 8, "spins": "parallel", "J_meV": 1.7}, {"pair": "Fe–Fe", "distance_Å": 5.67, "neighbours": 4, "spins": "parallel", "J_meV": 0.8}]}, "measured": ["The measured magnetic order is antiferromagnetic, in a G-type pattern, at 10 K, by neutron diffraction, on a powder (Tsujimoto et al., Nature, 2007).", "The measured Néel temperature is 473 K, by neutron diffraction and Mössbauer spectroscopy, on a powder (Tsujimoto et al., Nature, 2007).", "A real order can be non-collinear, or repeat over a longer distance than any of the few arrangements that are calculated."], "ground_state": {"method": "r²SCAN+U", "program": "dft", "energy_above_hull_meV_per_atom": 26, "magnetic_order": "antiferromagnetic"}, "notes_on_the_results": {"notes": ["In this calculation it is an insulator.", "All of one atom's couplings add up to: Fe +159 meV. In such a sum each counts as positive where it favours this order. The model fades them out between 7 and 14 Å, and each sum is of the faded ones, though the chief couplings are given whole. In the model, parallel spins lie 144 meV per spin above this order, with the structure held.", "In the model this order is stable against every small turn, so no spiral, canting or other order lies lower.", "The remaining notes are on the crystal's structure and ground state.", "The lowest calculated mixture of competing phases rests on the fitted energy of Fe, with which that metal's compounds are usually off by 0.1 eV for each of its atoms, and seldom by over 0.3. Alloys and other metal-rich compounds of Fe are left out in r²SCAN+U, and one of them might lower the mixture."]}, "run_times": {"this_property": ["r²SCAN single point (8 atoms, 5×5×5 k-mesh, spin-polarised, light settings): 10 s on 4 vCPUs (AMD EPYC).", "r²SCAN single point with exchange couplings (8 atoms, 256 k-points, spin-polarised): 3.6 min on 4 vCPUs (AMD EPYC).", "UppASD, classical Heisenberg Monte Carlo temperature scan with the model's ground state and spin waves (2 spins and 212 couplings per cell, supercells of some thousands of spins): 25 s on 16 vCPUs (AMD EPYC).", "Together these used 22 vCPU-minutes."]}}